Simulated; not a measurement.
{"formula": "YZrBi", "space_group": "I4/mmm", "property": "a calculation that gave no result", "of": {"calculation": "a calculation of field gradients", "settings": {"element": "Bi", "spin_orbit": false}}, "method": {"name": "a calculation of field gradients, for the crystal as relaxed in r²SCAN+rVV10", "program": "dft"}, "caution": "The crystal's structure or ground state is in some doubt; see the notes after the results.", "structure": {"cell": {"a": 4.318, "c": 16.908}, "sites": [["Y", "4e", 0, 0, 0.176], ["Zr", "4c", 0, 0.5, 0], ["Bi", "4e", 0, 0, 0.3657]], "relaxed_in": "r²SCAN+rVV10", "starting_structure": "a calculated one, made by putting other elements into a structure from the Materials Project or the Crystallography Open Database and relaxing it with the learned potential PET-OMat"}, "ground_state": {"method": "r²SCAN+rVV10", "program": "dft", "energy_above_hull_meV_per_atom": 53, "magnetic_order": "antiferromagnetic"}, "notes_on_the_results": {"notes": ["The electrons settled in another state when they were calculated again.", "The remaining notes are on the crystal's structure and ground state.", "DFT often gives a metal weak moments that the real one lacks, so this one's may not be real.", "In its magnetic order, a distortion strains the crystal by up to 0.2%, which is averaged out in the structure that is given."]}, "run_times": {"this_calculation": ["r²SCAN+rVV10 single point with electric field gradients, 3 runs (12 atoms, spin-polarised, 800 eV cutoff): from 3.7 min (288 k-points) to 11 min (600 k-points) on 16 vCPUs (Intel Xeon), summing to 21 min."]}}